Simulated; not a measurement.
{"property": "adsorption energy", "adsorbate": "HfCp(NMe2)3", "adsorbate_name": "(cyclopentadienyl)tris(dimethylamido)hafnium", "adsorbate_formula": "C11H23HfN3", "surface": "bare anatase TiO₂(101)", "series": ["Adsorption of compounds of Hf on bare anatase TiO₂(101), changing the ligands", "Adsorption of HfCp(NMe2)3 on bare oxides, changing the oxide"], "definition": "The energy of the slab with one adsorbate, less those of the relaxed clean slab and the free adsorbate, so that a negative one means binding. It has no zero-point, thermal or spin–orbit term.", "method": "Plane-wave PAW DFT, with a dipole correction and Gaussian smearing of 0.01 eV, extrapolated to none. r²SCAN+rVV10 relaxed the slabs at a cutoff of 570 eV with the Γ point. rev-vdW-DF2, RPBE-D3 and HSE06-D3 are self-consistent single points on those structures, at 510 eV. D3 is the dftd3 library's, with zero damping for RPBE and Becke–Johnson damping for HSE06. The free adsorbate is in a box, at Γ, relaxed from a conformer that the learned potential OrbMol chose. The DFT code's cutoffs are the middle of a smooth edge, and its single points have its search for lower electronic states. The slab's runs have no spin, and that with the adsorbate was tested for a magnetic state. This state may have a partly filled band, so it and the clean slab also had single points with a Γ-centred 3×3 mesh. Those move its energy in r²SCAN+rVV10 only by 0.00 eV, and the first mesh's values are kept.", "slab": "The slab was cut from the bulk crystal, with 4 corrugated layers, of which the lowest is held. Its back is bare and relaxed. Its pattern was then repeated in a wider cell. Its cell has 160 O and 80 Ti, and one adsorbate on one side, which is 0.52 per nm².", "search": "The learned potential PET-MAD with D3 and another learned potential proposed poses from 240 starts and 48 further moves. DFT took a few steps in 14 trials, and went on to relax 5. The search was for the whole molecule, and didn't look for its reactions, whose products may lie much lower. A further search with PET-MAD, from 80 more starts, let the molecule's ligands slip on its metal, and DFT's trials include its best whole poses. Starts were put in contact, so a barrier may lie between the gas and a structure here.", "known_errors": "Against 25 measured energies of small molecules on bare MgO, TiO₂ and ZnO, r²SCAN+rVV10 passed our check. It missed them by 0.12 eV on average (20% of their mean), always binding too strongly, and changes between like cases by 0.08 eV (23%). The other methods' errors in the energies were 9% in rev-vdW-DF2, 17% in RPBE-D3, 24% in HSE06-D3 and 19% in ωB97M-V. None of those adsorbates had Hf, so this case counts as unchecked. In 76 adsorptions of molecules on silicon and, less often, its oxide and nitride, mostly weak ones, the mean differences from our values corrected to CCSD(T) were 8% (0.05 eV) for r²SCAN+rVV10, 10% for rev-vdW-DF2, 12% for ωB97M-V, 15% for RPBE-D3 and 17% for HSE06-D3. In 70 random cases, two searches that were at least as thorough as this one differed by over 0.05 eV in five (by up to 1.2 eV, or about 50%), and in a sixth only one of them found a minimum with the molecule whole. So a lower structure is missed in a few per cent or more. In 25 cases, 1.3 to 2 times the area moved the energy by 0.02 eV on average (1%), and 0.19 at most. In 27 cases on nine crystalline faces, a slab half as thick again moved it by 0.01 eV on average (1%) and 0.08 at most, but on rutile TiO₂(110) the thickness moved it by up to 0.3 eV (12%).", "doubts": ["Some of these results are doubtful; see the notes after them."], "adsorption_energy_eV": {"r²SCAN+rVV10": -1.59, "rev-vdW-DF2": -1.15, "RPBE-D3": -1.36, "HSE06-D3": -1.78}, "agreement": "The 4 functionals agree on the sign. They span 0.63 eV, or 40% of r²SCAN+rVV10's value.", "log10_of_the_desorption_rate_per_s": {"about": "Only an estimate, which takes the binding energy for the barrier. Its prefactor of 1e16 per second is assumed, and could be off by two or three powers of ten. Each 0.1 eV of error in the energy is about another, and r²SCAN+rVV10 mostly binds too strongly, so the true rate is probably higher, and may lie outside the range. A reaction may come first.", "150 °C": {"r²SCAN+rVV10": -3, "range_over_the_functionals": [-5, 2]}, "300 °C": {"r²SCAN+rVV10": 2, "range_over_the_functionals": [0, 6]}}, "in_r²SCAN+rVV10": {"geometry": {"about": "A bond here is a distance within 0.4 Å of the sum of two covalent radii, or 0.3 Å with H.", "binding": "1 of its N is bonded to 1 Ti of the surface; its Hf is bonded to 1 O of the surface.", "bonds_to_the_surface": {"adsorbate N (which had bonds to 2 C and 1 Hf) to surface Ti (which had bonds to 5 O)": {"ang": [2.12], "bond_index_ICOBI": [0.58]}, "adsorbate Hf (which had bonds to 5 C and 3 N) to surface O (which had bonds to 2 Ti)": {"ang": [2.32], "bond_index_ICOBI": [0.36]}}, "height_of_its_lowest_N_over_the_outermost_O_ang": 1.51, "its_most_changed_bonds_free_and_adsorbed_ang": {"Hf–N": [[2.047, 2.335], [2.042, 2.08], [2.036, 2.067]], "Hf–C": [[2.554, 2.509], [2.537, 2.495], [2.559, 2.525], [2.512, 2.502]], "C–N": [[1.445, 1.478], [1.447, 1.475], [1.447, 1.428], [1.447, 1.452]]}, "angles_free_and_adsorbed_deg": {"at its bonded N": [[111.2, 120.5, 128.3], [101.3, 106.8, 117.5]]}, "largest_move_in_the_slab_but_for_H_ang": {"Ti": 0.36}, "shortest_distance_to_its_periodic_images_ang": 7.52}, "parts_of_the_energy_eV": {"straining_the_slab": 1.04, "straining_the_adsorbate": 1.74, "joining_the_two_in_those_shapes": -4.37}, "rVV10's_term_within_the_whole_eV": -0.91, "bader_charges_e": {"net_on_the_adsorbate's_atoms": 0.25, "at_its_closest_bonds_before_and_after": {"adsorbate N (which had bonds to 2 C and 1 Hf)": [-1.26, -1.23], "surface Ti (which had bonds to 5 O)": [2.3, 2.33], "adsorbate Hf (which had bonds to 5 C and 3 N)": [2.35, 2.41], "surface O (which had bonds to 2 Ti)": [-1.04, -1.21]}}, "dipole_of_the_free_adsorbate_debye": 0.21, "shift_of_the_vacuum_level_on_adsorption_eV": -0.57, "other_relaxed_structures": [{"binding": "2 of its N are each bonded to 1 Ti of the surface.", "closest_bonds": ["adsorbate N (which had bonds to 2 C and 1 Hf) to surface Ti (which had bonds to 5 O), 2.29 Å", "adsorbate N (which had bonds to 2 C and 1 Hf) to surface Ti (which had bonds to 5 O), 2.32 Å"], "energy_from_the_same_zero_eV": -1.58}, {"binding": "Its H is near enough to the surface's Ti for a long or partial bond.", "closest_bonds": ["adsorbate H (which had bonds to 1 C) to surface Ti (which had bonds to 5 O), 2.27 Å"], "energy_from_the_same_zero_eV": -0.99}], "structure": {"about": "In Å, from the slab's nearest atom, with z along the outward normal.", "cell_ang": [[15.273, 0.0, 0.0], [-6.36, 12.664, 0.0], [0.0, 0.0, 37.0]], "adsorbate": ["Hf 1.09 1.18 3.07", "C 2.58 0.32 4.91", "C 2.04 -0.83 4.28", "C 2.55 -0.89 2.97", "C 3.39 0.23 2.77", "C 3.41 0.97 3.97", "H 2.37 0.65 5.91", "H 1.38 -1.55 4.72", "H 2.31 -1.64 2.24", "H 3.91 0.47 1.86", "H 3.95 1.89 4.13", "C -1.00 2.58 4.84", "N -0.15 1.41 4.73", "C -0.47 0.54 5.84", "H -2.07 2.31 4.84", "H -0.82 3.11 5.79", "H -0.84 3.28 4.03", "H 0.16 -0.35 5.86", "H -0.34 1.06 6.80", "H -1.51 0.20 5.80", "C -1.79 0.69 2.40", "N -0.58 -0.08 2.04", "C -0.80 -1.46 2.53", "H -2.01 0.56 3.46", "H -1.64 1.76 2.22", "H -2.66 0.36 1.83", "H -1.70 -1.89 2.08", "H 0.05 -2.10 2.29", "H -0.93 -1.45 3.62", "C 1.03 4.21 2.22", "N 1.46 3.21 3.15", "C 1.98 3.85 4.34", "H 1.89 4.87 1.94", "H 0.58 3.75 1.35", "H 0.29 4.90 2.64", "H 2.17 3.12 5.13", "H 1.27 4.58 4.73", "H 2.92 4.38 4.13"], "nearest_atoms_of_the_slab": ["Ti 0.00 0.00 0.00", "O 0.79 3.68 -0.91", "Ti 2.11 5.12 -0.32", "O 4.01 -1.36 0.47", "O 1.16 1.38 0.77", "O -3.68 -1.26 0.48", "O -1.65 3.76 0.49", "O 3.18 6.34 0.53", "O -1.67 1.01 -0.31", "O 1.15 -1.59 -0.05", "O -0.88 -3.84 0.51", "O 0.35 6.02 -0.16", "O 3.57 1.12 -0.79", "O 3.17 3.50 -0.13", "Ti 2.88 -2.49 -0.39", "Ti -0.87 4.66 -0.93", "Ti -2.90 -0.38 -0.96", "O 5.96 0.94 -0.14", "O -1.21 -1.36 -0.79", "Ti -2.76 2.62 -0.40", "Ti 1.90 2.10 -0.82", "Ti 4.74 -0.42 -0.93", "O -4.07 1.14 -0.89", "Ti 4.89 2.60 -0.36", "Ti -0.10 -2.94 -0.89", "O -3.70 -4.10 -0.13", "O 3.92 -4.12 -0.14"]}}, "orbital_levels_from_the_vacuum_eV": {"about": "A thin slab's edges differ from a thick crystal's, and may be those of either face. An empty level within 1.2 eV of the vacuum is left out.", "r²SCAN+rVV10": {"clean_slab_over_the_whole_zone": {"highest_filled": -7.74, "lowest_empty": -5.0}, "free_adsorbate": {"highest_filled": -4.55}, "with_the_adsorbate_on_the_mesh": {"highest_filled": -4.71, "lowest_empty": -4.43, "shares_of_those_on_the_adsorbate": [0.98, 0.0]}}, "HSE06": {"clean_slab_over_the_whole_zone": {"highest_filled": -8.47, "lowest_empty": -4.59}, "free_adsorbate": {"highest_filled": -5.15}, "with_the_adsorbate_on_the_mesh": {"highest_filled": -5.24, "lowest_empty": -4.08, "shares_of_those_on_the_adsorbate": [0.98, 0.0]}}}, "notes_on_the_results": {"doubts": ["With the adsorbate the slab has little or no gap in r²SCAN+rVV10, so the energy may depend more than usual on the cell, the mesh and the functional."]}, "runs_below": "They are those on the slab with its adsorbate, and any that ran out of memory. The references' had like inputs, and are left out with their warnings. The first steps were stopped after six on purpose, which the DFT code can call a failure.", "run_times": ["run in the DFT code that needed more memory, 11 runs: 83 to 563 s each on 8 vCPUs (AMD EPYC).", "relaxations with a learned potential, and not DFT (278 atoms): 108 s on one shared H100.", "search for poses with the learned potential PET-MAD-S 1.6.0 and D3, 2 runs (278 atoms): 6,202 to 6,732 s each on 16 vCPUs (AMD EPYC).", "r²SCAN+rVV10 first steps from several poses in the DFT code, 4 runs (278 atoms): 571 to 1,185 s each on 16 vCPUs (AMD EPYC).", "r²SCAN+rVV10 relaxation, 5 runs (278 atoms): 402 to 854 s each on 16 vCPUs (AMD EPYC, Intel Xeon).", "run in the DFT code that needed more memory, 3 runs: 473 to 515 s each on 16 vCPUs (AMD EPYC).", "r²SCAN+rVV10 single point, 4 runs (278 atoms): 304 to 675 s each on 32 vCPUs (AMD EPYC).", "rev-vdW-DF2 and RPBE single points (278 atoms): 299 s on 8 vCPUs (AMD EPYC).", "HSE06 single point (278 atoms): 34 s on one H200."]}